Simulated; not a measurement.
{"formula": "C11H11N3S2", "space_group": "P-1", "property": "Bader charges", "method": {"name": "r²SCAN+rVV10, with Bader's analysis of the density", "program": "our DFT code", "known_error": "In our tests on over 100 crystals, our DFT code's and VASP's mean charges of an element differed by 0.01 e in the median, and by about 0.3 e at most, in perchlorates, where our DFT code's match a calculation with all the electrons."}, "notes": ["Sites are numbered by element in the order of the structure's list, and are given only where an element's atoms differ by 0.05 e or more.", "A Bader charge is not an oxidation state: in a salt it's usually smaller, and in an alloy it also counts how the atoms share the space.", "Our own script averages the atoms' charges, and gives any maximum of the density on a bond between two like atoms of a non-metal or metalloid to those atoms.", "The remaining notes are on the crystal's structure and ground state.", "In a crystal of molecules, the gap in r²SCAN+rVV10 was typically 35 to 45% narrower than by G₀W₀ in our tests."], "structure": {"cell": {"a": 5.649, "b": 8.684, "c": 11.762, "alpha": 105.93, "beta": 95.56, "gamma": 94.67}, "sites": [["C", "2i", 0.0085, 0.1981, 0.1278], ["C", "2i", 0.072, 0.2934, 0.4979], ["C", "2i", 0.1009, 0.7728, 0.3395], ["C", "2i", 0.0816, 0.1321, 0.6722], ["C", "2i", 0.1046, 0.6922, 0.4267], ["C", "2i", 0.2361, 0.0288, 0.8371], ["C", "2i", 0.2555, 0.1997, 0.5113], ["C", "2i", 0.2618, 0.1193, 0.5983], ["C", "2i", 0.2921, 0.4241, 0.1307], ["C", "2i", 0.3543, 0.3426, 0.2107], ["C", "2i", 0.4262, 0.6172, 0.7013], ["H", "2i", 0.092, 0.0345, 0.2545], ["H", "2i", 0.0665, 0.3533, 0.4282], ["H", "2i", 0.24, 0.7642, 0.2815], ["H", "2i", 0.2478, 0.6189, 0.4354], ["H", "2i", 0.3122, 0.9155, 0.9652], ["H", "2i", 0.2998, 0.5284, 0.72], ["H", "2i", 0.4014, 0.0436, 0.6074], ["H", "2i", 0.3392, 0.7251, 0.7016], ["H", "2i", 0.39, 0.5275, 0.1156], ["H", "2i", 0.3923, 0.1868, 0.4517], ["H", "2i", 0.4703, 0.567, 0.6108], ["N", "2i", 0.0655, 0.0379, 0.7527], ["N", "2i", 0.192, 0.214, 0.2084], ["N", "2i", 0.1851, 0.9175, 0.8967], ["S", "2i", 0.0205, 0.3402, 0.0488], ["S", "2i", 0.501, 0.1452, 0.8752]], "relaxed_in": "r²SCAN+rVV10", "starting_structure": "a measured one from the Crystallography Open Database"}, "values": {"mean_charges_e": {"C": 0.2, "H": 0.14, "N": -1.32, "S": 0.11}, "charges_of_unlike_sites_e": {"C1": 1.0, "C2": -0.04, "C3": -0.03, "C4": 0.37, "C5": -0.04, "C6": 0.79, "C7": -0.04, "C8": -0.01, "C9": -0.25, "C10": 0.49, "C11": 0.0, "H1": 0.51, "H2": 0.05, "H3": 0.09, "H4": 0.04, "H5": 0.49, "H6": 0.05, "H7": 0.06, "H8": 0.03, "H9": 0.13, "H10": 0.04, "H11": 0.01, "N1": -1.35, "N2": -1.29, "N3": -1.34, "S1": 0.26, "S2": -0.05}, "mean_basin_volumes_Å3": {"C": 10.1, "H": 5.9, "N": 13.7, "S": 28.0}}, "ground_state": {"method": "r²SCAN+rVV10", "program": "our DFT code", "energy_above_hull_meV_per_atom": 190, "magnetic_order": "none"}, "notes_on_the_results": {"notes": ["The remaining notes are on the crystal's structure and ground state.", "Its volume ends 7% smaller than in the measured structure from which it began. The calculation leaves out thermal and zero-point expansion."]}, "run_times": {"this_property": ["Our DFT code, r²SCAN+rVV10 single point with Bader charges (54 atoms, 84 k-points): 31 s on 16 vCPUs (AMD EPYC)."]}}